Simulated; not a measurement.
{"formula": "Na3Eu2(BO3)3", "space_group": "Amm2", "property": "effective masses", "method": {"name": "r²SCAN without spin–orbit coupling or phonons, as the bare bands' conductivity masses, averaged over each edge's carriers at 300 K", "program": "The DFT code and BoltzTraP2 26.3.1"}, "notes": ["A carrier's mass is the harmonic mean over directions.", "The distance to the next band is the least at one k-point, among the states within 0.1 eV of the edge.", "Spin–orbit coupling on its heavy atoms can change the masses markedly.", "The moments are held in their order, which a real crystal may have lost at 300 K. Another order, even of nearly the same energy, can halve or double a heavy mass.", "Values are capped at 50 mₑ. A heavier mass is only rough, and the interpolation's noise can make it far too light.", "The remaining notes are on the crystal's structure and ground state.", "r²SCAN puts Eu's filled 4f levels too high, which narrows the gap of a compound of divalent Eu or closes it, and its volume can be 5% too small. It also binds trivalent Eu too weakly, by about 0.6 eV for each Eu atom beyond its usual error, in our test against measurement.", "Beside the open 4f shell of trivalent Ce, Eu or Yb, the gap in r²SCAN usually opens at the 4f levels, and was 4 to 8 times too narrow in our tests on five oxides.", "r²SCAN can choose the wrong magnetic order, or give one to a crystal that really has none."], "caution": "Some of these results are doubtful; see the notes after them.", "structure": {"cell": {"a": 5.082, "b": 11.115, "c": 6.96}, "sites": [["Na", "2a", 0, 0, 0], ["Na", "2a", 0, 0, 0.4311], ["Na", "2b", 0.5, 0, 0.6833], ["Eu", "4e", 0.5, 0.2134, 0.3188], ["B", "2b", 0.5, 0, 0.0977], ["B", "4d", 0, 0.2207, 0.6407], ["O", "2b", 0.5, 0, 0.2965], ["O", "4d", 0, 0.1671, 0.2206], ["O", "4e", 0.5, 0.1067, 0.9998], ["O", "8f", 0.2357, 0.1623, 0.608]], "relaxed_in": "r²SCAN", "starting_structure": "a guess, made by putting other elements into another crystal's structure, and relaxing or resizing it with learned potentials"}, "values": {"electron_mass_mₑ": 13, "electron_masses_by_direction_mₑ": {"along a": 4.4, "along c": "over 50", "along b": "over 50"}, "electron_density_of_states_mass_mₑ": 18, "effective_density_of_conduction_states_at_300_K_per_cm3": 1.9e+21, "distance_to_the_next_conduction_band_of_its_spin_eV": 0.0, "hole_mass_mₑ": 13, "hole_masses_by_direction_mₑ": {"along c": 8.3, "along a": 9.3, "along b": "over 50"}, "hole_density_of_states_mass_mₑ": 13, "effective_density_of_valence_states_at_300_K_per_cm3": 1.1e+21, "distance_to_the_next_valence_band_of_its_spin_eV": 0.0}, "ground_state": {"method": "r²SCAN", "program": "dft", "energy_above_hull_meV_per_atom": 15, "magnetic_order": "antiferromagnetic", "kind_of_order_is_decided_in_this_method": false}, "notes_on_the_results": {"notes": ["Electrons: 4.44 mₑ along a, 98 along c and 11000 along b, with a harmonic mean of 12.7. Their density-of-states mass, with all bands and valleys, is 17.6 mₑ. Two bands of one spin meet at the edge, to within 5 meV.", "Holes: 8.29 mₑ along c, 9.31 along a and 130 along b, with a harmonic mean of 12.7. Their density-of-states mass, with all bands and valleys, is 12.7 mₑ. At the edge's own wavevector, the next band of its spin lies 0.04 eV lower. Among the states within 0.1 eV of the edge, that vertical distance falls to zero.", "HSE06 puts a band edge in another valley, so the masses may differ from these.", "The gap of these bands, 0.44 eV, is well under HSE06's, 3.06, so their edges may be other states than the real ones, or have other shapes.", "The magnetic cell is twice as large as the crystal's primitive cell. That folds the bands, so the next band can be the same one, brought from another wavevector.", "The remaining notes are on the crystal's structure and ground state.", "Its Eu has a moment of about 6 μB, which marks it as trivalent, or nearly so. The real trivalent ion has no moment in its ground state, since its orbital moment, which is left out here, cancels its spin. r²SCAN also puts its one empty majority-spin 4f level at or just above the Fermi level, which closes any real gap or makes it far too narrow.", "The magnetic order is undecided, since the states that were compared may fill their orbitals differently."], "on_the_method": {"known_error": "We have no test on magnets or on bands as narrow as its electrons' and holes', whose masses depend strongly on the functional, and whose real carriers often hop as small polarons."}}, "run_times": {"this_property": ["r²SCAN single point with band energies, 6 runs (34 atoms, 96 k-points, spin-polarised): from 44 s (bands at 2 k-points) to 5.9 min (bands at 320 k-points) on 16 vCPUs (Intel Xeon), summing to 20 min.", "BoltzTraP2, band interpolation and Boltzmann transport (34 atoms, 16 bands, 233 irreducible k-points): 7 s on 4 vCPUs (AMD EPYC).", "Together these used 5.3 vCPU-hours."]}}